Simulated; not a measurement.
{"formula": "Al8SbAs7", "space_group": "F-43m", "property": "a dopant's or impurity's charge states, levels and formation energy", "of": {"defect": "Er on Al's site", "site": ["Al", "16e", 0.6246, 0.6246, 0.6246]}, "series": ["Guests on Al's site in Al8SbAs7 (F-43m)", "Er on Al's site in different crystals"], "results": {"r²SCAN": {"method": {"name": "r²SCAN supercell at one k-point, searched from several starting structures in PBEsol, corrected for its size, and set against HSE06's band edges, with the energies of the states that are stable or nearly so from a larger supercell of 128 atoms at four k-points, with the 4f electrons of Er held in the core, as many as Er³⁺ has", "program": "VASP 6.6.1 for the supercells and the alignment of the band edges, and our DFT code for the host's permittivities, gap in HSE06 and competing phases, with our own scripts for the search, the relaxations and the size correction", "known_error": "As it's run here, against 16 measured levels of s and p elements on a site (12 in Si or Ge), this method was 0.09 eV off on average, or 7% of the gap (34% at worst), where guessing mid-gap is 31% off. That passed our mark. It gave no value for 2 more. The tests of the method as it's run here weren't blind: the calculation, and our rules for which values count, were refined after results on those cases had been seen, though nothing was fitted to them. Any level at which the 4f shell of Er gains or loses an electron is missing, and so is any charge that needs one. Formation energies were checked only for 8 interstitial 3d metals in Si, and were 0.43 eV (16%) from measured ones on average, and mostly too low.", "formation_energies": "They are VASP's, all raised by 0.06 eV, which is our DFT code's difference from it on single points at a charge of 0, each with its own elements. That is because VASP's PAW files here are lighter."}, "values": {"host_band_gap_in_HSE06_eV": 1.65, "stable_charges": [0], "transition_levels": [], "formation_energy_with_fermi_level_at_valence_band_top_eV": {"0": 1.69}, "formation_energy_with_fermi_level_in_mid_gap_eV": 1.69, "growth_for_these_energies": {"favours_the_defect": "most", "chemical_potentials_from_elements_at_0_K_eV": {"Er": -2.27, "Al": 0.0}, "in_equilibrium_with": ["the phases into which the crystal would decompose, in its place", "solid AlAs from the Materials Project", "solid ErAs from the Materials Project"]}}, "bader_charges": {"method": "Bader's partition of r²SCAN's density in our DFT code, on VASP's structures and spins, in units of e. They are usually much smaller than formal charges.", "by_the_cell's_charge": {"0": {"guest": 1.74, "atom_that_it_replaces": 2.09, "nearest_neighbours": [{"element": "As", "count": 4, "mean_charge": -2.02, "in_the_perfect_crystal": -2.09}]}}}, "second_code": {"method": "Our DFT code repeated the stable states in r²SCAN as single points on VASP's structures and spins, with its own PAW files and its own energies of the elements. It then searched each for a lower electronic state, with the spin free and the atoms held. The structures, the band edges, any change in a larger supercell and any hydrogen-like estimate are taken from the first calculation, so those aren't checked.", "formation_energy_from_the_elements_in_mid_gap": {"VASP_eV": -0.64, "dft_eV": -0.58, "difference_as_percent": 8.7}, "search_by_charge": {"0": "It found no state more than 0.05 eV lower."}}}, "HSE06": {"method": {"name": "HSE06 supercell at one k-point, with the atoms relaxed from where r²SCAN left them after a search in PBEsol, and corrected for its size, with r²SCAN's changes of energy in a larger supercell of 128 atoms at four k-points, with the 4f electrons of Er held in the core, as many as Er³⁺ has", "program": "Our DFT code, after the semilocal runs in VASP 6.6.1, with our own scripts for the search, the relaxations and the size correction", "known_error": "As it's run here, against 18 measured levels of s and p elements on a site (13 in Si or Ge), this method was 0.08 eV off on average, or 9% of the gap (36% at worst), and mostly too high, where guessing mid-gap is 32% off. That passed our mark. The tests of the method as it's run here weren't blind: the calculation, and our rules for which values count, were refined after results on those cases had been seen, though nothing was fitted to them. Any level at which the 4f shell of Er gains or loses an electron is missing, and so is any charge that needs one."}, "values": {"host_band_gap_eV": 1.66, "stable_charges": [0], "transition_levels": []}}, "DD-RSH-CAM": {"method": {"name": "DD-RSH-CAM supercell at one k-point, with the atoms relaxed from where r²SCAN left them after a search in PBEsol, and corrected for its size, with r²SCAN's changes of energy in a larger supercell of 128 atoms at four k-points, with the 4f electrons of Er held in the core, as many as Er³⁺ has", "program": "Our DFT code, after the semilocal runs in VASP 6.6.1, with our own scripts for the search, the relaxations and the size correction", "known_error": "As it's run here, against 16 measured levels of s and p elements on a site (13 in Si or Ge), this method was 0.10 eV off on average, or 10% of the gap (42% at worst), and mostly too high, where guessing mid-gap is 31% off. That passed our mark. It gave no value for 2 more. The tests of the method as it's run here weren't blind: the calculation, and our rules for which values count, were refined after results on those cases had been seen, though nothing was fitted to them. Any level at which the 4f shell of Er gains or loses an electron is missing, and so is any charge that needs one."}, "values": {"host_band_gap_eV": 1.78, "stable_charges": [0], "transition_levels": []}}}, "agreement": "The functionals r²SCAN, HSE06 and DD-RSH-CAM agree that this defect stays neutral, with no donor or acceptor level. These results aren't independent: the hybrids start from r²SCAN's structures and spins, or from each other's, and try no other charge, and r²SCAN takes HSE06's band edges.", "formation_energy_from_the_elements_in_mid_gap": {"about": "The guest comes from its element at 0 K, and any atom that it replaces returns to its own, so no compound limits their chemical potentials. The Fermi level is in the middle of HSE06's gap, and each method has its own lowest charge there. The elements have r²SCAN's structures and magnetic orders in each method, but for weak moments and moves worth under 0.05 eV, and any change that r²SCAN found in a larger supercell is added in each. Unless it's noted otherwise, the r²SCAN and rev-vdW-DF2 values are VASP's, shifted by our DFT code's difference from it on single points in r²SCAN. The HSE06 value comes from the same code and supercells as its levels, with no dispersion forces. The rev-vdW-DF2 value comes from single points in VASP on r²SCAN's structures and spins, at each charge within 0.5 eV of the lowest in r²SCAN. HSE06's and rev-vdW-DF2's formation energies haven't been checked against measurements. The 4f electrons of Er are held in the core, in the metal too, which may move all these values alike by some tenths of an eV.", "r²SCAN": {"program": "VASP, shifted towards our DFT code", "charge": 0, "energy_eV": -0.58}, "HSE06": {"program": "our DFT code", "charge": 0, "energy_eV": -0.5, "by_charge_with_fermi_level_at_valence_band_top_eV": {"0": -0.5}}, "rev-vdW-DF2": {"program": "VASP, shifted towards our DFT code", "charge": 0, "energy_eV": -0.15}, "agreement": {"on_the_sign": "they agree", "spread_eV": 0.43, "spread_as_percent_of_the_mean_size": 105}}, "explaining_quantities": {"about": "These are for the first supercell, and the charges that came out stable, except those whose energy is only an estimate. Each functional relaxes from the last one's structure, and stops once it's predicted to gain under 8 meV more (16 in r²SCAN, after its first step), so distances may be a few hundredths of an Å off its own minimum, or still the last one's. One k-point can split bonds that should be equal, by as much as 6% for a soft centre in a narrow gap, and so a splitting of that size doesn't show a real distortion. A guest's move off its site may be false too. Orbitals are Kohn–Sham ones at the supercell's one k-point, which misses the band edges, and count from that functional's own valence-band top with no correction for the cell's charge, so they aren't transition levels. The nearest atoms needn't all be bonded.", "host_band_edges_on_r²SCAN's_structure_with_the_mean_potentials_aligned": {"r²SCAN": {"valence_band_top_eV": 0.0, "conduction_band_bottom_eV": 1.37}, "HSE06": {"valence_band_top_eV": -0.25, "conduction_band_bottom_eV": 1.4}}, "host_static_permittivity_in_r²SCAN_principal_values": [10.5, 10.5, 10.5], "r²SCAN": {"moments_and_shares": "within VASP's atomic spheres", "nearest_atoms_of_the_replaced_atom_Å": {"As": [2.48, 2.48, 2.48, 2.49]}, "by_charge": {"0": {"no_atom_moved_in_this_functional": true, "nearest_atoms_Å": {"As": [2.7, 2.7, 2.7, 2.72]}, "guest_off_its_site_Å": 0.07, "largest_move_of_a_host_atom_Å": 0.25, "the_cell's_moment_μB": 0, "highest_filled_orbital": {"eV": -0.19, "percent_on_the_guest": 1}, "lowest_empty_orbital": {"eV": 1.74, "percent_on_the_guest": 15}}}}, "HSE06": {"moments_and_shares": "Hirshfeld's and Voronoi's, in our DFT code", "nearest_atoms_of_the_replaced_atom_Å": {"As": [2.48, 2.49, 2.49, 2.49]}, "by_charge": {"0": {"nearest_atoms_Å": {"As": [2.73, 2.73, 2.73, 2.76]}, "guest_off_its_site_Å": 0.06, "largest_move_of_a_host_atom_Å": 0.27, "the_cell's_moment_μB": 0, "highest_filled_orbital": {"eV": -0.21, "percent_on_the_guest": 0}, "lowest_empty_orbital": {"eV": 2.05, "percent_on_the_guest": 4}}}}, "DD-RSH-CAM": {"moments_and_shares": "Hirshfeld's and Voronoi's, in our DFT code", "nearest_atoms_of_the_replaced_atom_Å": {"As": [2.48, 2.49, 2.49, 2.49]}, "by_charge": {"0": {"nearest_atoms_Å": {"As": [2.72, 2.73, 2.73, 2.75]}, "guest_off_its_site_Å": 0.06, "largest_move_of_a_host_atom_Å": 0.27, "the_cell's_moment_μB": 0, "highest_filled_orbital": {"eV": -0.23, "percent_on_the_guest": 0}, "lowest_empty_orbital": {"eV": 2.18, "percent_on_the_guest": 4}}}}}, "structure": {"host": {"relaxed_in": "r²SCAN", "relaxed_by": "our DFT code", "cell": {"a": 11.485}, "sites": [["Al", "16e", 0.13, 0.13, 0.13], ["Al", "16e", 0.6246, 0.6246, 0.6246], ["Sb", "4a", 0, 0, 0], ["As", "4b", 0.5, 0.5, 0.5], ["As", "24g", 0.5005, 0.25, 0.25]], "starting_structure": "an ordered model of a disordered alloy, made by putting other elements into a structure from the Materials Project or the Crystallography Open Database and relaxing it with the learned potential PET-OMat"}, "defect_in_r²SCAN": {"supercell_vectors_Å": [[0.0, 11.485, 0.0], [-11.485, 0.0, 0.0], [0.0, 0.0, 11.485]], "the_16_nearest_atoms_from_the_guest_by_charge_Å": {"0": [["As", -1.52, -1.53, -1.62], ["As", -1.52, 1.62, 1.53], ["As", 1.63, -1.52, 1.53], ["As", 1.58, 1.57, -1.57], ["Al", -2.87, -2.87, -0.06], ["Al", -2.94, 0.11, 2.81], ["Al", 0.12, -2.94, 2.81], ["Al", -2.87, 0.03, -2.95], ["Al", 0.04, -2.87, -2.95], ["Al", -2.94, 2.9, 0.02], ["Al", 0.04, 2.96, 2.88], ["Al", 2.97, 0.03, 2.88], ["Al", 2.9, -2.94, 0.02], ["Al", 0.12, 2.88, -3.0], ["Al", 2.88, 0.11, -3.0], ["Al", 2.95, 2.94, -0.05]]}}}, "notes": {"on all the methods": ["Charges from +2 to −2 were calculated, in a supercell of 64 atoms whose images lie 11.5 Å apart. There, at one mean-value k-point, away from Γ, VASP relaxed 42 defect structures with PBEsol, and then, with r²SCAN, the best at each charge that the defect held. A relaxation stops, often at its first step in the second functional, once it is predicted to gain under 4 meV more in the first or 8 meV in the second (16 after its first step), and that gain is counted. One that runs out of steps may have up to 50 meV left. The size correction (after Kumagai and Oba) uses a static permittivity of 10.5. Of the structures in PBEsol, 4 began from random distortions on the reported site, at a charge of 0. Where PBEsol left other forms near the best there, the lowest few were relaxed in r²SCAN too. That stage found no clearly lower state that is counted. Each of two sites of Al had its own search through the charges. The numbers here are for the site Al2, on which the defect costs least in r²SCAN, to within 0.1 eV, in mid-gap.", "The 4f electrons of Er are held in the core, so any band edge, level or trapping that they would bring is left out.", "The levels on the other site are only for information, and are from r²SCAN's energies in the first supercell, counted from HSE06's valence-band top. On Al1 it costs 0.49 eV more in mid-gap, and has no level in the gap.", "An electron that might trap itself beside it wasn't sought.", "Only the nearest neighbours are listed, so longer bonds may be left out.", "An element's sites are numbered in the order in which the structure lists them.", "Every value leaves out spin–orbit coupling, which in r²SCAN narrows the host's gap by 0.13 eV (9%).", "The host was relaxed with its symmetry kept. On a coarser k-mesh that both codes took, VASP's gap with the supercell's PAW files differs from our DFT code's in HSE06 by +0.020 eV (+1.2%), and in DD-RSH-CAM by +0.085 eV (+4.8%). The conduction-band bottom is set by our DFT code's gap, so depths below it from VASP's cells would change by as much against VASP's own.", "DD-RSH-CAM's share of exact exchange comes from the electronic permittivity in r²SCAN, and wasn't made self-consistent. Fitted to the screening in the random-phase approximation on r²SCAN's bands, its inverse range is 1.18 Å⁻¹.", "The search can still miss a lower structure. In 91 settled defects of a random sample, twelve further random starting structures at each charge that they held lowered the least energy at some Fermi level by over 0.1 eV in 11, in r²SCAN's first supercell. The median of those falls was 0.4 eV (17% of the gap), and the largest 1.9 eV. Counting unstable charges too, 27 of 424 states fell by over 0.1 eV. This record's values include no such further random structures.", "To scale any error here, 0.1 eV is 6% of this crystal's gap in HSE06. The tests and other runs of ours that the methods' notes cite mostly used earlier builds of the programs."], "on r²SCAN": ["Aligned by the mean electrostatic potential, HSE06's valence-band top lies 0.25 eV below r²SCAN's, and its conduction-band bottom 0.03 eV above r²SCAN's, whose gap is 1.37 eV with the supercell's settings. Unless it is said below, a deep level stays put while those edges move, so its depth changes by that edge's shift.", "With r²SCAN, VASP also relaxed the states that are stable or nearly so in a larger supercell, of 128 atoms whose images lie 16.2 Å apart, and corrected them likewise. That changed their energies by +0.01 eV at 0. In that cell they and the perfect crystal were last relaxed with four k-points in place of one, which by itself changed their energies by up to 0.01 eV. The results include those changes, while the structures are the first cell's. Any other charge takes the change of the nearest one that was repeated. Counting from the valence-band top, the first cell alone gave no level in the gap.", "The defect is neutral at every Fermi level, with no level in the gap.", "At a charge of 0, it has 4 As at 2.70 to 2.72 Å, where Al had 4 As at 2.48 Å.", "These energies put the crystal 20 meV per atom above its competing phases of other formulas, which is within the functional's error, so it is taken as level with them, which narrows the chemical potentials' range or fixes them.", "The chemical potentials rest on energies at 0 K in r²SCAN, by our DFT code, of the elements, the host and any competing phases, each relaxed within its symmetry and searched for lower magnetic states in small cells. Those phases were picked from lists of known and predicted crystals by earlier calculations and learned potentials' estimates, so one may have been missed. Unmeasured cells that seem to be only the host with a little of the guest weren't counted.", "The formation energy depends only on the difference between the two chemical potentials, and other pairs may give the same.", "In our DFT code's runs too the 4f electrons of Er were held in the core, which can put a potential that is counted from the metal some tenths of an eV off."], "on HSE06": ["Our DFT code then relaxed the perfect cell and one of the defect's structures in HSE06, on the same lattice. The perfect cell's atoms moved by up to 0.01 Å, which gained 0.00 eV, and the defect's structures were given the same moves beforehand. The valence-band top and the gap of 1.66 eV are HSE06's by our DFT code for the crystal's own cell, whose atoms were relaxed likewise, but on a k-mesh and with its symmetry kept. That widened the gap by 0.01 eV.", "At each structure's end our DFT code searched for a lower electronic state, with the net spin free. The atoms were held in that search, so it can miss a state that is lower only once they have moved. For the states that count it found none more than 0.03 eV lower.", "With r²SCAN, VASP also relaxed the states that are stable or nearly so in a larger supercell, of 128 atoms whose images lie 16.2 Å apart, and corrected them likewise. That changed their energies by +0.01 eV at 0. In that cell they and the perfect crystal were last relaxed with four k-points in place of one, which by itself changed their energies by up to 0.01 eV. HSE06 wasn't run in that cell, and its energies at those charges are given the same changes. Any other charge takes the change of the nearest one that was repeated.", "The defect is neutral at every Fermi level, with no level found in the gap. No positive state was found to be stable in the gap. No negative state was found to be stable in the gap.", "Counting from the valence-band top, the study from r²SCAN's energies, in HSE06's gap of 1.65 eV on r²SCAN's structure, has no level in the gap.", "At a charge of 0, it has 4 As at 2.74 Å, where Al had 4 As at 2.49 Å.", "The defect's own relaxation in HSE06 gained 0.01 eV at 0."], "on DD-RSH-CAM": ["Our DFT code then relaxed the perfect cell and one of the defect's structures in DD-RSH-CAM, on the same lattice. The perfect cell's atoms moved by up to 0.01 Å, which gained 0.00 eV, and the defect's structures were given the same moves beforehand. The valence-band top and the gap of 1.78 eV are DD-RSH-CAM's by our DFT code for the crystal's own cell, whose atoms were relaxed likewise, but on a k-mesh and with its symmetry kept. That hardly changed the gap. DD-RSH-CAM's share of exact exchange falls from 100% at short range to 12% at long range, which is the inverse of the crystal's electronic permittivity, and is half way between at 0.4 Å.", "At each structure's end our DFT code searched for a lower electronic state, with the net spin free. The atoms were held in that search, so it can miss a state that is lower only once they have moved. For the states that count it found none more than 0.03 eV lower.", "With r²SCAN, VASP also relaxed the states that are stable or nearly so in a larger supercell, of 128 atoms whose images lie 16.2 Å apart, and corrected them likewise. That changed their energies by +0.01 eV at 0. In that cell they and the perfect crystal were last relaxed with four k-points in place of one, which by itself changed their energies by up to 0.01 eV. DD-RSH-CAM wasn't run in that cell, and its energies at those charges are given the same changes. Any other charge takes the change of the nearest one that was repeated.", "The defect is neutral at every Fermi level, with no level found in the gap. No positive state was found to be stable in the gap. No negative state was found to be stable in the gap.", "Counting from the valence-band top, the study from r²SCAN's energies, in HSE06's gap of 1.7 eV, has no level in the gap.", "At a charge of 0, it has 4 As at 2.72 to 2.75 Å, where Al had 4 As at 2.48 Å.", "The defect's own relaxation in DD-RSH-CAM gained 0.02 eV at 0."]}, "run_times": ["HSE06 single point, with a search for lower states, in our DFT code (64 atoms): 241 s on 8 vCPUs (AMD EPYC).", "HSE06 relaxation, with a search for lower states, in our DFT code, 2 runs (64 atoms): 558 to 773 s each on 8 vCPUs (Intel Xeon).", "HSE06 band edges of the host in our DFT code, 2 runs (16 atoms): 21 to 25 s each on 16 vCPUs (AMD EPYC).", "HSE06 relaxation of the host's own cell in our DFT code (16 atoms): 30 s on 8 vCPUs (AMD EPYC).", "DD-RSH-CAM single point, with a search for lower states, in our DFT code (64 atoms): 1,143 s on 8 vCPUs (Intel Xeon).", "DD-RSH-CAM relaxation, with a search for lower states, in our DFT code, 2 runs (64 atoms): 330 to 1,377 s each on 8 vCPUs (Intel Xeon).", "DD-RSH-CAM band edges of the host in our DFT code (16 atoms): 28 s on 16 vCPUs (AMD EPYC).", "DD-RSH-CAM relaxation of the host's own cell in our DFT code (16 atoms): 45 s on 8 vCPUs (AMD EPYC).", "HSE06 single point of a reference in our DFT code, 2 runs (1 to 2 atoms): 11 to 21 s each on 8 vCPUs (AMD EPYC).", "r²SCAN single point, with a search for lower states, in our DFT code, 2 runs (64 atoms): 93 to 108 s each on 8 vCPUs (Intel Xeon).", "r²SCAN single point of a reference in our DFT code, 2 runs (1 to 2 atoms): 3 to 5 s each on 8 vCPUs (AMD EPYC)."]}